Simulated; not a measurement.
{"step": "Al(CH3)2ClF* → Al(CH3)2F* + Cl*", "face": "γ-TiAl(110)", "about": "Part of a network of reactions for the thermal atomic layer deposition of TiAl on itself. The slab was cut from the crystal at rev-vdW-DF2's lattice (a = 2.808, c = 4.064 Å), and is 8.4 Å thick, with its lowest 57% of atoms held and Al outermost. Its indices are those of the usual four-atom cell, whose a is √2 times that one. In rev-vdW-DF2 it had the lowest surface energy, by only 1 to 3%, of 8 endings of 5 low-index faces that aren't polar, each in its smallest cell, at chemical potentials midway between those of the film's equilibria with its two neighbouring solids. In rev-vdW-DF2's tests of this slab with Cl, CO and an adatom, a finer k-mesh than the energies' moved an energy of adsorption by up to 0.02 eV (1.3%), a wider cell (where the site was the same) by 0.02 eV (1.4%), and more held layers by 0.09 eV (6.0%), where the percentages are of those energies' mean size. The film is taken to be this form of the crystal, though it may grow in another, or be amorphous. The clean slab has no moment in rev-vdW-DF2, but r²SCAN+rVV10 has a magnetic state that is 5 meV an atom lower, which isn't used.", "method": "Plane-wave PAW DFT in our DFT code. rev-vdW-DF2 made the structures and vibrations, from starts that learned potentials proposed, and r²SCAN+rVV10, optB88-vdW and RPBE are single points on those structures. optB88-vdW is close kin to rev-vdW-DF2, so their agreement shows little, and RPBE has no dispersion, so it binds large fragments too weakly. A star marks what is adsorbed. Each fragment is alone in its cell on a clean face, where a film that grows is crowded and rough. Energies are electronic, with no zero-point energy unless they say so. The slab is Al48Ti36, with its lowest 48 atoms held, in a cell of 1.37 nm² by 27.5 Å, with a dipole correction. Its k-mesh is 2×2 shifted for structures and 3×3 for energies, which are extrapolated from a Gaussian smearing of 0.2 eV. Each energy had a search for lower electronic states. rev-vdW-DF2's also tested for a magnet, and the other methods have spin only where it found one. Wavenumbers are with the slab held still, so by the reduced mass the stretch of a bond to one of its atoms is too low, by up to about half where that atom is much the lighter. Reactants and products are each at their lowest found, and apart, from runs that aren't among those timed here. Atoms count as bonded within 1.22 times the sum of their covalent radii plus 0.1 Å, and hollows of different stacking aren't told apart.", "search": "The learned potential PET-MAD began 18 scans and 40 guesses with the bonds half made, and refined the lowest, which it also tried at 24 other places. Another learned potential climbed from 32 copies of the lowest tops. DFT tried 4 of the lowest paths, and a lower one may exist. Moves between sites and conformers are taken to be faster than the step. One calculator jumped between all these structures, which is the likely cause of any warning on its trajectory's energy.", "known_errors": ["Against 15 barriers of small molecules on Ru, Rh, Ir and NiAl, derived from measurements (three are those of functionals that match molecular beams, one of them RPBE), the mean absolute error was 0.41 eV (46% of the mean size) in rev-vdW-DF2, 0.50 (55%) in r²SCAN+rVV10, 0.35 (39%) in optB88-vdW and 0.16 (18%) in RPBE. On average rev-vdW-DF2 put the 7 from the gas 0.56 eV (77%) too low, the 5 splittings on the surface 0.29 eV (31%) too low and the 3 recombinations 0.28 eV (22%) too high. In rev-vdW-DF2, 29 differences between them of over 0.2 eV (0.87 on average) were 58% off, and 86% had the right sign. So rev-vdW-DF2 missed our pass mark (0.2 eV and 25%, with differences under 50% off and 85% right in sign). RPBE met it. Trends between faces are barely tested. No measured case had a halogen, a precursor or a large ligand, or was on Mo or a silicide.", "In all 26 whole reactions that were checked against tabulated enthalpies (of metal halides, carbonyls and RuO₄), all four methods put the way from the gaseous precursor to the film too far uphill, by a mean 1.6 to 1.9 eV a molecule (47% to 57% of the mean size). Their spread doesn't show this error, and how it's shared among the steps is unknown.", "A random 162 steps were searched again on PET-MAD alone, about three times as hard and from another seed. In rev-vdW-DF2 its top was over 0.1 eV lower (about 14% of a typical barrier) in 24, and that much higher in 11. Only 10 of the lower ones were converged saddles that lead to the products, and those were at most 0.5 eV lower.", "As a test of the program alone, VASP made r²SCAN+rVV10 single points on the same structures for 1099 steps of smaller fragments without spin. Its barriers differed from our DFT code's by a mean 0.004 eV (0.6% of their mean size), and by at most 0.03."], "outcome": "The top is a saddle that was converged on DFT's forces, with a negative curvature along its mode. DFT relaxations from its two sides gave the structures before and after it. Those could stop at 0.05 eV/Å, so either may be a shelf and no true minimum.", "top_above_the_reactants_eV": {"rev-vdW-DF2": 0.47, "r²SCAN+rVV10": 0.52, "optB88-vdW": 0.51, "RPBE": 0.63, "range": "0.16 eV, 30% of their mean size (0.05 eV without RPBE)"}, "reaction_energy_eV": {"rev-vdW-DF2": 0.19, "r²SCAN+rVV10": 0.12, "optB88-vdW": 0.32, "RPBE": 0.41, "range": "0.29 eV, 112% of their mean size (0.20 eV without RPBE)", "signs": "agree"}, "rates": {"about": "By transition-state theory, at kT/h over the highest in free energy of the top and the two sides, with no tunnelling, diffusion or count of equivalent paths. Where two fragments meet, a constant is per site, and is to be multiplied by both coverages. The adsorbate's atoms vibrate harmonically on a rigid slab, with imaginary modes and those under 50 cm⁻¹ raised to that, which understates the entropy of what is loosely bound.", "°C": [200, 300, 400], "forward": {"rev-vdW-DF2_zero_point_change_to_the_top_eV": -0.01, "rev-vdW-DF2_prefactor_over_the_top_at_300_°C_per_s": "1.8e+12", "log10_rate_constant_per_s": {"rev-vdW-DF2": [7.3, 8.2, 8.8], "r²SCAN+rVV10": [6.9, 7.8, 8.5], "optB88-vdW": [7.0, 7.9, 8.6], "RPBE": [5.6, 6.8, 7.6], "range": [1.7, 1.4, 1.2], "range_without_RPBE": [0.4, 0.4, 0.3]}}, "backward": {"rev-vdW-DF2_zero_point_change_to_the_top_eV": 0.01, "rev-vdW-DF2_prefactor_over_the_top_at_300_°C_per_s": "1.5e+13", "log10_rate_constant_per_s": {"rev-vdW-DF2": [10.0, 10.6, 11.0], "r²SCAN+rVV10": [8.8, 9.6, 10.1], "optB88-vdW": [11.0, 11.4, 11.7], "RPBE": [10.7, 11.1, 11.4], "range": [2.2, 1.8, 1.6], "range_without_RPBE": [2.2, 1.8, 1.6]}}}, "in_rev-vdW-DF2": {"apart": {"Al(CH3)2ClF*": "Cl to 1 Al; F to 1 Al", "Al(CH3)2F*": "Al to 4 Al and 1 Ti; C to 1 Al; F to 1 Al", "Cl*": "Cl to 2 Al"}, "along_the_path": {"before": {"eV_against_the_top_on_the_structures_mesh": -0.19, "parting_Al1–Cl10_Å": 2.38, "bonded": "Cl to 1 Al; F to 1 Al"}, "top": {"eV_against_the_top_on_the_structures_mesh": 0.0, "parting_Al1–Cl10_Å": 2.64, "bonded": "Cl to 1 Al; F to 1 Al"}, "after": {"eV_against_the_top_on_the_structures_mesh": -0.09, "parting_Al1–Cl10_Å": 3.22, "bonded": "Al to 3 Al and 1 Ti; Cl to 1 Al; F to 1 Al"}}, "at_the_top": {"bonds_to_the_slab_Å": {"Cl10–Al(s)": [2.27], "F11–Al(s)": [1.83]}, "own_bonds_Å": {"Al1–C2": 1.96, "Al1–C6": 1.97, "Al1–Cl10": 2.64, "Al1–F11": 1.88}, "bader_charge_e": -1.09, "bader_charges_e": {"Al1": 2.23, "C2": -0.71, "C6": -0.72, "Cl10": -0.87, "F11": -0.99}, "work_function_eV": {"clean": 4.29, "with_it": 4.55}, "largest_move_of_a_slab_atom_Å": 0.2, "wavenumbers_cm-1": "59i 32 46 62 76 115 118 124 156 161 175 217 246 340 427 538 577 665 678 690 711 1181 1187 1390 1394 1396 1404 2917 2919 2980 2986 3005 3008", "structure_Å": "Al1 0.00 0.00 2.63; C2 -1.16 -1.39 3.39; H3 -2.11 -1.54 2.85; H4 -1.43 -1.10 4.42; H5 -0.64 -2.37 3.43; C6 1.05 1.45 3.45; H7 2.12 1.21 3.50; H8 0.93 2.42 2.94; H9 0.68 1.59 4.48; Cl10 -2.06 1.64 2.46; F11 1.39 -1.05 1.94; Al(s) -2.22 1.67 0.20; Al(s) 1.80 -1.14 0.15"}}, "run_times": ["a search for a fragment's poses with the learned potential PET-MAD (95 atoms): 682 s on 16 vCPUs (AMD EPYC).", "a search for a step's saddles with the learned potential PET-MAD (95 atoms): 1,857 s on 16 vCPUs (AMD EPYC).", "rev-vdW-DF2 search for a saddle and its ends in our DFT code, with the learned potential PET-MAD choosing the steps, 2 runs (95 atoms): 363 to 990 s each on 16 vCPUs (AMD EPYC).", "rev-vdW-DF2 relaxation of a slab in our DFT code (84 atoms): 24 s on 16 vCPUs (AMD EPYC).", "rev-vdW-DF2 single point on a slab in our DFT code, with a search for lower electronic states, 3 runs (84 to 95 atoms): 22 to 447 s each on 16 vCPUs (AMD EPYC, Intel Xeon).", "r²SCAN+rVV10 single point on a slab in our DFT code, with a search for lower electronic states, 2 runs (84 to 95 atoms): 122 to 359 s each on 16 vCPUs (AMD EPYC, Intel Xeon).", "optB88-vdW single point on a slab in our DFT code, with a search for lower electronic states, 2 runs (84 to 95 atoms): 37 to 84 s each on 16 vCPUs (AMD EPYC, Intel Xeon).", "RPBE single point on a slab in our DFT code, with a search for lower electronic states, 2 runs (84 to 95 atoms): 27 to 44 s each on 16 vCPUs (AMD EPYC).", "searches for saddles and their ends with a learned potential, and not DFT (95 atoms): 7 s on one shared H100.", "rev-vdW-DF2 force constants of an adsorbate by finite differences in our DFT code, 2 runs (95 atoms): 555 to 642 s each on 16 vCPUs (AMD EPYC)."]}